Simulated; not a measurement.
{"title": "A matched pair for the selective deposition of HfO₂: Hf(MeCp)₂Me(OMe), with no inhibitor, on TiSi₂(001) and on SiO₂", "precursor": "Hf(MeCp)₂Me(OMe) [methoxo(methyl)bis(methylcyclopentadienyl)hafnium]", "series": ["Selective deposition: Hf(MeCp)₂Me(OMe) [methoxo(methyl)bis(methylcyclopentadienyl)hafnium], with no inhibitor, on two surfaces. The first is each member in turn, and the second is amorphous SiO₂ with 4.1 OH per nm²", "Selective deposition: each precursor, with no inhibitor, on two surfaces. The first is bare C54-TiSi₂(001), and the second is amorphous SiO₂ with 4.1 OH per nm²"], "method": "Plane-wave PAW DFT, on periodic slabs. Learned potentials quenched any glass and proposed the poses and paths, and r²SCAN+rVV10 refined the lowest, so it gives the structures, bond lengths and charges. The other functionals' energies are single points on those structures, with hybrids only where the slab has a gap. A lower pose or path may exist, and only a few sorts of first reaction were searched.", "known_errors": "Such calculations failed our test of whether they predict a measured selectivity. A kinetic rule, which we fixed beforehand, turned their energies into a call of growth on one surface, on the other, or with no selectivity. It was right for 22 of 50 published cases (44%), where always saying “no selectivity” is right for 25. Of the 25 selective cases it got 6 and had 3 backwards, and it called 9 of the other 25 selective. Where all the functionals agreed it was right for 19 of 38. On 24 further cases it got 11, as does that same guess. This tests the slabs, the energies and that rule together, and says nothing of any one energy's accuracy. The simpler comparisons of rates that are given here weren't tested themselves, and neither they nor the methods' agreement should be read as a forecast of whether or where a film grows. Each surface is one small, ideal patch, which is taken to stay as it is. A rate is that of the most reactive site that was found, however scarce, so a face with few such sites can seem as reactive as one with many. Steps, grain boundaries, dirt, later reactions, the precursor's decomposition in the gas and the growth of nuclei are left out, so a ratio of first steps' rates isn't a film's selectivity. This method's transition states missed our check against measurements: r²SCAN+rVV10 put 18 of 19, mostly of small molecules on silicon and metals, lower against the gas than experiments do, and was off by 0.38 eV on average (76% of their mean size, or 3.7 decades in a rate at 250 °C), and rev-vdW-DF2 by 0.30 eV (59%). A second check judged r²SCAN+rVV10's mean errors by pass marks that we fixed beforehand. Its measurements are mostly of small molecules, and its desorptions mostly of weakly bound ones, near 200 K. The 55 free-energy barriers to desorption from metals were 22% off, mostly too high, which passes, but is no better than guessing one value for all (rev-vdW-DF2 was 30% off, mostly too low, and misses). Without Au and Ag r²SCAN+rVV10's error is 32%, which would miss. The 31 on bare oxides and graphite were 18% off, which passes (rev-vdW-DF2 was 29% off, and misses). The 20 prefactors of desorption were 1.5 decades off, mostly too high, which only just passes, but is no better than guessing one value for all. The 16 free-energy barriers to a first reaction on metals were 26% off, mostly too low, which misses (rev-vdW-DF2 was 26% off, mostly too low, and misses). The 14 free-energy barriers to a layer's decomposition on metals were 51% off, mostly too high, which misses, and is no better than guessing one value for all (rev-vdW-DF2 was 50% off, and misses). The worst was four times too high, in a perfect layer that left its fragments no free site, and 3 more layers gave no value. The 10 chances that a precursor reacts at a collision were 4.2 decades off, too high in 8, which misses, and is no better than guessing one value for all (rev-vdW-DF2 was 4.0 decades off, too high in 8, and misses). About half of those references are our estimates from the dose that saturates a face, whereas the calculation is for its best site. The 12 chances that H₂ or CH₄ reacts at a collision with a metal were 1.6 decades off, too high in 12, which passes (rev-vdW-DF2 was 1.0 decades off, too high in 10, and passes). The 43 full layers' densities were 27% off, which misses. On metals the outcome was right for 42 of 43 molecules that react on heating, and 18 of 27 that leave whole, which misses. Another 5 of its slowest cases hadn't ended. No rate was checked for a precursor of Mo, Ru or Hf, on a native oxide, or for any precursor on a layer. The TiSi₂(001) slab isn't in its lowest form. The values here count from the slab as it was prepared, unless they say otherwise. We didn't test whether a state has taken a lower form. The SiO₂ slab isn't in its lowest form. The values here count from the slab as it was prepared, unless they say otherwise.", "definitions": "Energies are electronic ones, in eV, with no zero-point term. A binding energy, a top and a reaction energy count from the surface and the molecule apart, and are negative where they lie lower. A reaction's top is its highest saddle, or what stands in for one, and its products may lie higher still. Its barrier is that top above the whole molecule's bound state, as it's given. No barrier was searched between that state and the gas or a path's start, so the desorption barrier is taken as the binding's size. A reaction's values are those of the site where its path was followed, and its product may lie lower at another. A table of the fastest reaction's rates takes each method's own fastest at each temperature. A star marks what is bound to the surface, and ·H a molecule or ligand that has taken up a hydrogen.", "rates": {"about": "Rates are by transition-state theory, from each named method's energies on r²SCAN+rVV10's structures, with a value for each temperature. The spread is the range of the methods' logarithms. rev-vdW-DF2 and optB88-vdW are close kin, so their agreement shows little. Gases are ideal, with their translation, rigid rotation, symmetry number and spin. Calculated vibrations are r²SCAN+rVV10's harmonic ones, of the whole molecule and of the surface's light atoms that it engages. A small imaginary one counts as real, and any under 50 cm⁻¹ is raised to that. Estimated vibrations come from a rule of ours, which turns a gas's rigid motions into soft vibrations and is fitted to calculated ones, so their prefactors are only typical ones. On 919 calculated states, most of them outside that fit, it misses the free energy's thermal part by 12% on average (about 13-fold in a rate at 280 °C), and by far more with bulky ligands, so it's shifted to match a like calculated state where there is one. Every site is taken to cover 0.2 nm², to match the calculated one, to ignore its neighbours and to trap each molecule that strikes it while it's empty. Desorption follows from that by detailed balance. “At once” marks a constant over kT/h, about 10¹³ s⁻¹, where this theory fails and no spread is given. A reaction's rate is how fast an unreacted site is converted for good, if that were its only reaction. A product can fall back until its by-product leaves, or until a further step uses it up, which is assumed to take a second. Only the time that a site spends unreacted is counted, so a rate can exceed that step's. An H atom that splits off an arriving molecule on a metal is assumed not to return. The rate includes the wait for a molecule, so it can't exceed the collisions, and methods that all reach that limit may still differ on the barrier. Tunnelling, other conformers and a weakly bound molecule's free gliding are left out, so the spread isn't the whole error. These are single steps on an ideal face, and not rates of growth.", "celsius": [150, 250, 350], "pressures_Pa": {"precursor": 10}}, "surfaces": {"TiSi₂(001)": {"is": "bare C54-TiSi₂(001)", "note": "This four-layer slab takes a slight (2×1) distortion, which is calculated and not a measured one.", "work_function_eV": {"r²SCAN+rVV10": 3.84}}, "SiO₂": {"is": "amorphous SiO₂ with 4.1 OH per nm²", "note": "This is one patch of 1.5 nm² of one glass, whose sites differ from each other and from other patches'. It has strained small rings, and hollows about 5 Å deep.", "its_form_here": "These are the values of another form of the surface, 0.02 eV below the prepared one in r²SCAN+rVV10, to which it relaxed once a molecule was taken off.", "slab's_band_edges_from_the_vacuum_eV": {"r²SCAN+rVV10": {"highest_filled": -7.93, "lowest_empty": -1.73}, "HSE06-D3(BJ)": {"highest_filled": -8.87, "lowest_empty": -1.54}}}}, "precursor_on_the_clean_surfaces": {"TiSi₂(001)": {"cell": "1.57 nm², 96 atoms before the gas, 3×3 k-points and 540 eV", "doubts": ["Some of these results are doubtful; see the notes after them."], "whole_molecule": {"held_by": "1 bond between its O and the face's Ti and 1 bond between its C and the face's Ti", "shortest_distances_Å": {"its O to the face's Ti": 2.02, "its C to the face's Ti": 2.64}, "its_most_stretched_bond": "Hf–O, by 13%", "bader_charge_of_the_bound_molecule_e": -0.3, "binding_energy_eV": {"r²SCAN+rVV10": -1.81, "rev-vdW-DF2": -1.71, "optB88-vdW": -1.81, "spread": "0.10 eV (6%)"}, "vibrations": "calculated", "desorption": {"log10_prefactor_per_second_at_250_C": 21.5, "log10_rate_constant_per_second": {"r²SCAN+rVV10": [1.0, 4.9, 7.6], "rev-vdW-DF2": [2.1, 5.8, 8.3], "optB88-vdW": [0.9, 4.9, 7.5], "spread": [1.2, 0.9, 0.8]}}}, "fastest_reaction_by_r²SCAN+rVV10_at_250_C": {"equation": "Hf(MeCp)₂Me(OMe) → C₁₄H₁₉HfO* + H*, by C–H scission", "doubts": ["Some of these results are doubtful; see the notes after them."], "sort": "scission of one of its C–H bonds", "lengths_at_its_top_Å": {"C–H, parting": 1.1}, "bader_charge_of_the_gas's_atoms_at_its_end_e": -1.59, "barrier_eV": {"r²SCAN+rVV10": 0.22, "rev-vdW-DF2": 0.23, "optB88-vdW": 0.24, "spread": "0.02 eV (9%)"}, "top_eV": {"r²SCAN+rVV10": -1.58, "rev-vdW-DF2": -1.48, "optB88-vdW": -1.57, "spread": "0.10 eV (6%)"}, "reaction_energy_eV": {"r²SCAN+rVV10": -2.03, "rev-vdW-DF2": -1.92, "optB88-vdW": -1.99, "spread": "0.11 eV (5%)"}, "vibrations": "calculated and estimated", "log10_prefactor_per_second_at_250_C": 12.6, "notes_on_the_results": {"doubts": ["By r²SCAN+rVV10 at 250 °C its H could return within a second, so its rate holds only if that H is carried off.", "Its saddle is very loose, or another motion's."]}}, "log10_rate_of_the_fastest_reaction_per_site_per_second": {"r²SCAN+rVV10": [4.1, 4.1, 4.0], "rev-vdW-DF2": [4.1, 4.1, 4.0], "optB88-vdW": [4.1, 4.1, 4.0], "spread": [0.0, 0.0, 0.0]}, "other_reactions": [{"equation": "Hf(MeCp)₂Me(OMe) → Hf(MeCp)₂Me* + OMe*", "doubts": ["Some of these results are doubtful; see the notes after them."], "r²SCAN+rVV10": {"top_eV": -1.58, "reaction_energy_eV": -2.05}, "notes_on_the_results": {"doubts": ["At 250 °C its product mostly falls back.", "Its saddle is very loose, or another motion's.", "Its reaction energy is that of a lower form of the product, to which no way was calculated."]}}, {"equation": "Hf(MeCp)₂Me(OMe) → Hf(MeCp)₂(OMe)* + Me*", "r²SCAN+rVV10": {"top_eV": -1.48, "reaction_energy_eV": -2.63}}], "notes_on_the_results": {"doubts": ["The lowest pose, at -2.48 eV in r²SCAN+rVV10, has one of the molecule's own bonds open. It isn't taken as the bound molecule, as a reaction's path opens such a bond on its way. That can be easy, and a molecule that settles in that pose is held more firmly, and may face higher barriers, than is given."]}}, "SiO₂": {"cell": "1.45 nm², 101 atoms before the gas, 1×1 k-points and 540 eV", "whole_molecule": {"held_by": "1 hydrogen bond between its O and the face's H", "shortest_distances_Å": {"its O to the face's H": 1.56}, "its_most_stretched_bond": "Hf–O, by 4%", "bader_charge_of_the_bound_molecule_e": 0.09, "binding_energy_eV": {"r²SCAN+rVV10": -1.55, "rev-vdW-DF2": -1.45, "optB88-vdW": -1.84, "HSE06-D3(BJ)": -1.7, "ωB97M-V": -1.61, "spread": "0.39 eV (25%)"}, "vibrations": "calculated", "desorption": {"log10_prefactor_per_second_at_250_C": 20.0, "log10_rate_constant_per_second": {"r²SCAN+rVV10": [2.6, 6.0, 8.2], "rev-vdW-DF2": [3.8, 6.9, 9.0], "optB88-vdW": [-0.9, 3.1, 5.8], "HSE06-D3(BJ)": [0.8, 4.5, 6.9], "ωB97M-V": [1.9, 5.4, 7.7], "spread": [4.7, 3.8, 3.2]}}}, "fastest_reaction_by_r²SCAN+rVV10_at_250_C": {"equation": "O–H* + Hf(MeCp)₂Me(OMe) → O–Hf(MeCp)₂(OMe)* + CH₄", "doubts": ["Some of these results are doubtful; see the notes after them."], "sort": "exchange of its Me with the face's O–H", "lengths_at_its_top_Å": {"O–H, parting": 1.29, "Hf–C, parting": 2.41, "H–C, forming": 1.38, "Hf–O, forming": 3.57}, "barrier_eV": {"r²SCAN+rVV10": 0.81, "rev-vdW-DF2": 0.73, "optB88-vdW": 0.78, "HSE06-D3(BJ)": 0.91, "ωB97M-V": 1.0, "spread": "0.27 eV (33%)"}, "top_eV": {"r²SCAN+rVV10": -0.73, "rev-vdW-DF2": -0.72, "optB88-vdW": -1.06, "HSE06-D3(BJ)": -0.8, "ωB97M-V": -0.61, "spread": "0.45 eV (62%)"}, "reaction_energy_with_the_by_product_in_the_gas_eV": {"r²SCAN+rVV10": -2.88, "rev-vdW-DF2": -2.74, "optB88-vdW": -3.15, "HSE06-D3(BJ)": -2.94, "ωB97M-V": -2.95, "spread": "0.41 eV (14%)"}, "desorption_barrier_of_the_by_product_eV": "The products lie under 0.1 eV higher apart than where the path ended, which may be a strained state.", "vibrations": "calculated and estimated", "log10_prefactor_per_second_at_250_C": 12.4, "notes_on_the_results": {"doubts": ["Another proposed path, which might be lower, came to nothing in DFT."]}}, "log10_rate_of_the_fastest_reaction_per_site_per_second": {"r²SCAN+rVV10": [3.4, 3.3, 2.2], "rev-vdW-DF2": [3.9, 3.1, 2.1], "optB88-vdW": [3.7, 4.1, 4.0], "HSE06-D3(BJ)": [2.4, 3.6, 2.7], "ωB97M-V": [2.5, 2.9, 1.7], "spread": [1.5, 1.2, 2.3]}, "other_reactions": [{"equation": "O–H* + Hf(MeCp)₂Me(OMe) → O–Hf(MeCp)₂Me* + MeOH", "r²SCAN+rVV10": {"top_eV": -0.81, "reaction_energy_with_the_by_product_in_the_gas_eV": -1.07}}]}}, "comparison": {"about": "These are calculated steps on ideal slabs, and no forecast of whether or where a film grows, even where the methods agree. A rule that we built on such steps called 22 of 50 published cases of selective deposition rightly (44%), where always saying “no selectivity” gets 25. What follows comes from the same states as the rates above. The precursor's uptake is how often an empty site gains it for at least a second. Where the bound molecule stays that long, every collision is assumed to count, less any that a calculated saddle before that state turns back. Otherwise it's the collisions times the chance of its likeliest reaction that leaves its central atom there. It has a range where a product can fall back or carry that atom off, or where the whole molecule, if it ignored its neighbours, would fill most sites but leaves within a second, as the further step that uses that state up takes a second or no time. Where r²SCAN+rVV10 has a by-product leave within that second, its calculated exit is the further step, and gives no range.", "log10_of_the_precursor's_uptake_on_TiSi₂(001)_over_that_on_SiO₂": {"r²SCAN+rVV10": [0.1, 0.8, 1.8], "rev-vdW-DF2": [0.1, 0.9, 1.9], "optB88-vdW": [0.0, 0.0, 0.1], "spread": [0.1, 0.9, 1.8]}, "at_250_C": "By r²SCAN+rVV10, on TiSi₂(001) the precursor is taken up by reacting (Hf(MeCp)₂Me(OMe) → C₁₄H₁₉HfO* + H*, by C–H scission), at about 10^4 s⁻¹. On TiSi₂(001) that holds only if the H that it loses doesn't return. On SiO₂ the precursor is taken up by reacting (O–H* + Hf(MeCp)₂Me(OMe) → O–Hf(MeCp)₂(OMe)* + CH₄), at about 10^3 s⁻¹. Its calculated uptake is within tenfold on the two by all 3 methods. It's over 1 s⁻¹ on both by all 3 methods."}, "run_times": {"about": "Measured hours of all the calculations that this pair draws on, most of which other records share. A card is a GPU.", "programs": ["dft", "dft", "PET-MAD-S 1.6.0", "simple-dftd3 1.7"], "r²SCAN+rVV10": {"core_hours": 1438.14, "card_hours": 0.07}, "rev-vdW-DF2": {"core_hours": 85.66}, "optB88-vdW": {"core_hours": 83.74}, "HSE06-D3(BJ)": {"core_hours": 0.08, "card_hours": 0.05}, "ωB97M-V": {"core_hours": 0.22, "card_hours": 0.12}, "searches, and other runs": {"core_hours": 238.25, "card_hours": 0.09}}}